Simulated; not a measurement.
{"formula": "CdInAlTeSe3", "space_group": "P1", "property": "band gap", "method": {"name": "HSE06, without phonons or spin–orbit coupling, but for the values that name the coupling", "program": "dft", "known_error": "In our tests on 150 semiconductors to which it gave 1 to 4 eV, HSE06 missed the measured gap by 0.3 eV on average, and was up to about 1 eV too narrow in ionic ones."}, "notes": ["The change that spin–orbit coupling makes to the gap is from HSE06 made self-consistent with it.", "In our tests on 16 gaps under 4 eV, HSE06 with the coupling was 0.2 eV narrower than measured on average, and it can be 1 eV narrower in an ionic crystal."], "values": {"band_gap_eV": 2.13, "gap_type": "direct", "valence_top_at": "Γ", "conduction_bottom_at": "Γ", "least_direct_gap_eV": 2.13, "band_gap_with_spin_orbit_eV": 2.01, "least_direct_gap_with_spin_orbit_eV": 2.01}, "structure": {"cell": {"a": 5.843, "b": 5.911, "c": 7.055, "alpha": 113.46, "beta": 113.93, "gamma": 90.77}, "sites": [["Cd", "1a", 0, 0, 0], ["In", "1a", 0.2298, 0.7407, 0.4887], ["Al", "1a", 0.4851, 0.5159, 0.0021], ["Te", "1a", 0.6182, 0.1656, 0.7202], ["Se", "1a", 0.1085, 0.5888, 0.7422], ["Se", "1a", 0.4045, 0.3848, 0.2546], ["Se", "1a", 0.8311, 0.879, 0.2533]], "relaxed_in": "r²SCAN+rVV10", "starting_structure": "a calculated one from the Open Quantum Materials Database"}, "ground_state": {"method": "r²SCAN+rVV10", "program": "dft", "energy_above_hull_meV_per_atom": 27, "band_gap_eV": 1.72, "band_gap_with_spin_orbit_eV": 1.62, "magnetic_order": "none"}, "run_times": {"this_property": ["HSE06 single point, 2 runs (7 atoms): 19 s (3×3×3 k-mesh) and 21 s (4×4×4 k-mesh) on 16 vCPUs (Intel Xeon).", "HSE06+SOC single point (7 atoms, 3×3×3 k-mesh): 2.2 min on 16 vCPUs (Intel Xeon).", "Together these used 46 vCPU-minutes."]}}